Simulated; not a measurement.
{"formula": "Na2CrPa2Se6", "space_group": "P-1", "property": "relaxed structure and formation energy", "method": {"name": "r²SCAN+rVV10", "program": "dft", "known_error": "On compounds of Pa to Cm in our tests, with or without rVV10, it missed over 50 measured formation enthalpies by 0.07 to 0.08 eV per atom and 147 volumes by 2.2% on average. Its competing phases and elements may have used any of our builds. Put on one zero, their energies agreed within 0.13 meV per atom in nine of ten, but about one magnetic run in fifty ended in another state."}, "notes": ["A learned potential took the relaxation's first steps, and DFT finished it. No distortion of lower symmetry was looked for, except any that an order of spins or orbitals brings, so the crystal may be unstable against one.", "The values with spin–orbit coupling rest on a further run, with no atom moved and the spins started along c. All the others leave it out. With Pa to Cm we haven't tested the coupling's effect on the formation energy against measurement, and it can differ much between functionals and between programs.", "The hull is built from a list of measured and predicted phases of these elements, in the same method. Most of those were relaxed by a learned potential and then loosely by DFT, which in a few left the potential's cell as it was.", "In our tests the cohesive energies of 22 transition metals missed by 0.4 eV per atom on average, and a compound carries its elements' errors in proportion.", "In our tests the cohesive energies of Th to Cm missed by up to 1 eV per atom.", "A label such as Se1 counts that element's sites, in the structure's order.", "Our list of phases has no other structure of this formula, so none was compared.", "Few compounds of Pa have been made, so a missing competing phase is likelier than usual.", "A partly filled 5f shell has several states in r²SCAN, and a calculation can end in one that is up to 0.1 eV per atom above the lowest, with another gap and another ranking of the magnetic orders. An order of the 5f electrons can distort a crystal far more here than it really does: in our tests it strained a cubic one by 3.5%.", "The moments on protactinium are the spins alone, without the orbital moment, which opposes the spin and is usually as large or larger. The real moments on protactinium, and their order, may be quite different, or they may vanish.", "Protactinium has no stable isotope, so this crystal is radioactive.", "Its gap is called direct or indirect in the zone of the magnetic cell, which is twice as large as the crystal's primitive cell and folds its bands. r²SCAN puts the filled 5f levels of protactinium too high and the empty ones too low, so the real gap may be much wider than r²SCAN's.", "With spin–orbit coupling a gap in r²SCAN+rVV10 is usually too narrow, so it needn't be nearer the real one than the gap without.", "r²SCAN+rVV10 can choose the wrong magnetic order, or give one to a crystal that really has none.", "r²SCAN puts the magnetic metals Cr, Fe and Co too low in energy beside many of their compounds, so this crystal's energy above the hull may be too high."], "caution": "Some of these results are doubtful; see the notes after them.", "values": {"formation_energy_eV_per_atom": -1.371, "energy_above_hull_meV_per_atom": 70, "cohesive_energy_eV_per_atom": 4.64, "band_gap_eV": 0.39, "gap_is_direct": false, "least_direct_gap_eV": 0.4, "density_g_per_cm3": 5.77, "volume_Å3_per_atom": 27.04, "magnetic_order": "antiferromagnetic", "kind_of_order_is_decided_in_this_method": true, "net_moment_μB_per_formula_unit": 0.0, "formation_energy_with_spin_orbit_eV_per_atom": -1.37, "band_gap_with_spin_orbit_eV": 0.26, "dimensions_of_bonding": 3, "is_polar": false, "nearest_neighbours_Å": {"Cr–Se": 2.63, "Pa–Se": 2.83, "Na–Se": 2.96}, "neighbours": {"Na": "6 Se at 2.96 to 3.06 Å [NaSe₆ octahedron, angles 79 to 98°]", "Cr": "6 Se (2 at 2.63, 2 at 2.70 and 2 at 2.97 Å) [CrSe₆ octahedron, uneven bonds]", "Pa": "6 Se at 2.83 to 2.91 Å [PaSe₆ octahedron, angles 82 to 96°]", "Se1": "1 Cr at 2.63 Å, 2 Pa at 2.87 and 2.91 Å and 2 Na at 2.97 and 3.01 Å", "Se2": "1 Cr at 2.70 Å, 2 Pa at 2.85 and 2.89 Å and 2 Na at 2.97 and 3.06 Å", "Se3": "2 Pa at 2.83 and 2.84 Å, 2 Na at 2.96 and 2.99 Å and 1 Cr at 2.97 Å"}, "lowest_mixture_of_other_formulas": [{"formula": "Na2PaSe3", "space_group": "C2/m", "share_of_atoms": 0.545, "formation_energy_eV_per_atom": -1.581, "structure_is_from": "OQMD"}, {"formula": "PaSe2", "space_group": "Pnma", "share_of_atoms": 0.273, "formation_energy_eV_per_atom": -1.637, "structure_is_by_analogy": true}, {"formula": "Cr3Se4", "space_group": "C2/m", "share_of_atoms": 0.159, "formation_energy_eV_per_atom": -0.826, "structure_is_from": "the Materials Project"}, {"formula": "Cr", "share_of_atoms": 0.023}], "energy_above_that_mixture_meV_per_atom": 70}, "structure": {"cell": {"a": 7.008, "b": 7.04, "c": 7.256, "alpha": 71.66, "beta": 80.39, "gamma": 61.07}, "sites": [["Na", "2i", 0.3317, 0.8371, 0.4959], ["Cr", "1a", 0, 0, 0], ["Pa", "2i", 0.3344, 0.3356, 0.998], ["Se", "2i", 0.0012, 0.7643, 0.7816], ["Se", "2i", 0.3211, 0.0707, 0.7777], ["Se", "2i", 0.338, 0.5771, 0.2424]], "relaxed_in": "r²SCAN+rVV10", "before_relaxation": {"source": "a calculated one from the Alexandria database", "space_group": "C2/m", "cell": {"a": 7.001, "b": 12.165, "c": 7.46, "beta": 107.59}, "sites": [["Na", "4g", 0, 0.1659, 0], ["Cr", "2c", 0, 0, 0.5], ["Pa", "4h", 0, 0.3371, 0.5], ["Se", "4i", 0.2437, 0, 0.278], ["Se", "8j", 0.2379, 0.1666, 0.7224]]}}, "notes_on_the_results": {"notes": ["The crystal's relaxation began in space group C2/m with 11 atoms in the primitive cell, and didn't keep that symmetry.", "Through its 6 Se, Na shares edges with 3 Na, 2 Cr and 4 Pa, and corners with 2 Cr and 4 Pa. Through its 6 Se, Cr shares edges with 4 Na and 6 Pa, and corners with 4 Na. Through its 6 Se, Pa shares edges with 4 Na, 3 Cr and 3 Pa, and corners with 4 Na.", "The formation energy is relative to bcc Na, antiferromagnetic bcc Cr, tetragonal Pa and trigonal Se.", "Against the structure on which the magnetic orders were first compared, the lowest one's relaxation strains the crystal by up to 2.6% and shifts atoms by up to 0.13 Å.", "Spin–orbit coupling changes the gap by at most a third, and on average narrows the direct gaps by under a third of the least one, so the bands are taken not to be inverted by it. Its band edges weren't searched for again with spin–orbit coupling, so its gap with that may be too wide."]}, "run_times": {"relaxation_and_ground_state": ["The learned potential PET-OMat, first guess at the structure, which DFT may not use (11 atoms): 8 s on 4 vCPUs (AMD EPYC).", "r²SCAN+rVV10 single point, 6 runs (11 atoms, spin-polarised): from 10 s to 14 s (both of those: 48 k-points, light settings) on 4 vCPUs (AMD EPYC), summing to 73 s.", "r²SCAN+rVV10 single point, 16 runs (spin-polarised): from 5 s (22 atoms, 18 k-points, light settings) to 22 s (22 atoms, 72 k-points) on 16 vCPUs (AMD EPYC), summing to 2.5 min.", "r²SCAN+rVV10 relaxation (11 atoms, 63 k-points, spin-polarised, 7 steps): 16 s on 16 vCPUs (AMD EPYC).", "r²SCAN+rVV10 relaxation (22 atoms, 32 k-points, spin-polarised, 12 steps): 7.6 min on 16 vCPUs (AMD EPYC).", "r²SCAN+rVV10 single point with band energies, 3 runs (22 atoms, spin-polarised): from 14 s (18 k-points, bands at 14 k-points) to 49 s (72 k-points, bands at 146 k-points) on 16 vCPUs (AMD EPYC), summing to 89 s.", "r²SCAN+rVV10+SOC single point with band energies (22 atoms, 18 k-points, bands at 14 k-points): 46 s on 16 vCPUs (AMD EPYC).", "Together these used 3.5 vCPU-hours."]}}